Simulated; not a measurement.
{"subject": "3C-SiC with Sb on 3.12% of the Si sites (1.5×10²¹ cm⁻³)", "series": ["Dopants on 3.12% of the Si sites of 3C-SiC (1.5×10²¹ cm⁻³)", "Sb on Si in 3C-SiC"], "host": {"name": "3C-SiC", "space_group": "F-43m", "conventional_vectors_ang": {"a": [4.357, 0.0, 0.0], "b": [0.0, 0.0, 4.357], "c": [0.0, -4.357, 0.0]}, "about": "Its lattice was relaxed beforehand in our DFT code, with r²SCAN.", "conduction_edge_at": "X", "valence_edge_at": "Γ"}, "cell": {"about": "One neutral dopant in a periodic cell with the undoped lattice, so the dopants form an ordered array, all of them substitutional, with no pairs, clusters or compensating defects. It doesn't show whether so much can be dissolved, or how much of it would be active in a real sample. In particular, one neutral dopant can't form a negative DX centre by taking another's electron.", "formula": "Si31C32Sb", "nearest_dopants_apart_ang": 8.7, "vectors_ang": [[8.713, 0.0, 0.0], [0.0, 8.713, 0.0], [0.0, 0.0, 8.713]]}, "structure": {"method": "r²SCAN in VASP 6.6.1 (our patched build), on a k-mesh of 3×3×3, through Γ, with our own optimiser. PBEsol first relaxed 6 starts with no symmetry in a cell of 64 atoms: the dopant on its site, with its neighbours moved out or in, with a bond broken in either of two ways, and shaken. r²SCAN then relaxed the lowest few there, each with the symmetry that it nearly had, and the best once more with no symmetry and a bond stretched. A form with less symmetry is taken only if it's lower by about 0.03 eV. In r²SCAN, a dopant whose valence differs from the replaced atom's began with a moment, and unless one is given lost it, or was lower without it. A hybrid's own relaxation, which wasn't run, might trap a carrier that this leaves free.", "site": "Si site, beside 4 C", "point_group": "-43m", "keeps_the_site's_symmetry": true, "dopant's_move_ang": 0.0, "bonds_ang": ["C 2.060", "C 2.060", "C 2.060", "C 2.060"], "the_replaced_atom's_bonds_ang": ["C 1.887", "C 1.887", "C 1.887", "C 1.887"], "atoms_near_the_dopant_ang": ["Sb 0.000 0.000 0.000", "C 1.189 -1.189 -1.189", "C 1.189 1.189 1.189", "C -1.189 -1.189 1.189", "C -1.189 1.189 -1.189", "Si -0.004 2.217 2.217", "Si 0.004 2.217 -2.217", "Si 0.004 -2.217 2.217", "Si -0.004 -2.217 -2.217", "Si 2.217 -0.004 2.217", "Si 2.217 0.004 -2.217", "Si 2.217 2.217 -0.004", "Si 2.217 -2.217 0.004", "Si -2.217 0.004 2.217", "Si -2.217 -0.004 -2.217", "Si -2.217 2.217 0.004", "Si -2.217 -2.217 -0.004", "C 1.089 -1.089 3.267", "C 1.089 1.089 -3.267", "C 1.089 3.267 -1.089", "C 1.089 -3.267 1.089", "C 3.267 -1.089 1.089", "C 3.267 1.089 -1.089", "C -3.267 -1.089 -1.089", "C -3.267 1.089 1.089", "C -1.089 -1.089 -3.267", "C -1.089 1.089 3.267", "C -1.089 3.267 1.089", "C -1.089 -3.267 -1.089"]}, "lattice_strain": {"method": "r²SCAN in VASP 6.6.1 (our patched build): the doped cell's stress, less the undoped cell's and corrected for the plane waves' cutoff and the forces left on its atoms, over the host's stiffness. This is the strain that would free the cell, to first order, averaged over the dopant's orientations. It includes the free carriers' own effect. The bands below are at the undoped lattice, and the gap's further change is the undoped host's under this strain, in r²SCAN.", "known_error": "Against measured lattices, for 17 dopants in Si, Ge, diamond, GaAs, GaSb and two oxides, the median error in the strain over the dopants' density was 0.25 Å³, or 9%, with every sign right, which passed our check. In those oxides, Nb's in SrTiO₃ was 1% too large, and Sn's in In₂O₃ 37% too small. It has no layered host.", "mean_linear_strain_percent": 0.444, "linear_strain_over_the_dopants'_density_ang3": 2.94, "gap's_further_change_eV": 0.009}, "bands": {"method": "Each method is a self-consistent run in VASP 6.6.1 (our patched build) on the structure above, with a Gaussian smearing of 0.08 eV and no spin–orbit coupling. Our own script unfolds its orbitals by projecting them on the host's Bloch states. A doped cell's band edge is where most of the weight of the host's edge state has gone, so the dopant's own states may lie in the gap beyond it. Where the dopant splits degenerate states, an edge or valley is the mean of those that fold onto one k-point of the cell. Changes are from the same cell with no dopant, and an edge's own shift is against the mean potential at the cores of the host's atoms beyond the dopant's neighbours. A share on an atom is that of the weight within all the atoms' spheres. Carriers count as free where over half of their orbital (or 35%, if that gives a whole number of them) lies on the host's few states nearest the edge, or nearly all on its nearest dozen, and the edge itself holds some. Two filled orbitals that share one such state evenly count as one. The plane waves reach 430 eV, with the PAW files C_GW, Sb_GW and Si_GW. The undoped host's Fermi surface for that many carriers comes from fine k-meshes of its primitive cell, in the same method, at 0 K, and gives the rigid bands' values. The unfolded band's shift and slope at 2 pairs of k-points then give the values with the dopant, and those with the same carriers in a uniform background in its place. Those points lie away from the array's Bragg planes, on HSE06's surface for the nearest of 0.5, 1, 2 or 3 carriers in the cell. An ordered array also slows an orbital just by mixing in the host's states that it folds nearby, as a random alloy wouldn't. So the slope is divided by that which the same mixture of up to 14 of the nearest would have in the rigid bands. The Fermi level and the edges keep the array's repulsion between those states, except among nearly level ones, whose mean is taken. The optical mass is ne²/ε₀ωp², with ωp unscreened, so a measured plasma edge lies lower by about √ε∞. It has no enhancement by phonons. None of these functionals has the carriers' dynamical screening, which narrows a real doped crystal's gap, and only the hybrid has part of their exchange. Levels are from the doped cell's valence edge, and their ranges are over the k-points that were run. The dopant's own are the states with over a quarter of their weight on it, within the energies that were looked at.", "known_error": "The masses missed our check against measured plasma energies: for 10 pairs of host and dopant, HSE06's median error was 32%, and the meta-GGAs' 19 to 34%. In HSE06, Mo in In₂O₃ got no mass, and counts as a miss. P in Ge was within 1%, Sn in In₂O₃ about 10% too light, C in GaAs 45% too heavy, and Nb in SrTiO₃ 65% too light. Two labs' masses for Al in ZnO themselves differ by a factor of 1.8. The rise of the absorption edge, or of the Fermi level over the valence edge, missed our check: for 10 donors in oxides and GaN, HSE06's was always above the measured one, by a median of 0.24 eV, or 82%, and the meta-GGAs' by 0.23 to 0.29 eV. It had the right order in 39 of the 41 pairs of one lab's samples that differ by over 0.05 eV. The gap's narrowing by carriers missed our check: for Si in β-Ga₂O₃ and Zn in GaAs, HSE06 gave only about 12% of that inferred from measurements, and the meta-GGAs about 5%. In our tests on F in ZnO and Al in Si, a cutoff of 620 eV with finer grids moved the meta-GGAs' change of gap, Fermi level and mass by at most 1%. For Al in 54 atoms of Si, a finer k-mesh moved HSE06's by 3%, 1% and under 1%. The array's shape matters. For 147 dopants in two shapes of cell, scaled to one concentration, r²SCAN's change of gap differed by a median of 0.012 eV (28% of it), and for one in ten by over 0.04 eV, or more than its own size. Between two shapes of cell, for 120 donors and acceptors in r²SCAN, the dopant's effect on the Fermi level differed by a median of 0.006 eV (2% of its depth), and for one in ten by over 0.04 eV (9%). Its effect on the mass differed by under 4% of the mass for nine in ten.", "HSE06, a screened hybrid": {"k_mesh": "2×2×2, shifted off Γ", "spin": "It was run without spin.", "outcome": "Each dopant gives 1 free electron to the host's conduction band, or 1.5×10²¹ cm⁻³.", "undoped_gap_eV": 2.223, "gap_change_eV": -0.06, "conduction_edge": {"shift_eV": -0.125, "weight_kept_percent": 99, "on_the_dopant_percent": 8.1}, "valence_edge": {"shift_eV": -0.064, "weight_kept_percent": 99, "on_the_dopant_percent": 1.6}, "free_electrons": {"with_the_dopant": {"fermi_level_above_the_conduction_edge_eV": 0.659, "fermi_level_above_the_valence_edge_eV": 2.822, "optical_mass_in_electron_masses": 0.36, "unscreened_plasma_energy_eV": 2.41}, "undoped_in_a_uniform_background": {"gap_change_eV": -0.052, "fermi_level_above_the_conduction_edge_eV": 0.668, "optical_mass_in_electron_masses": 0.357, "unscreened_plasma_energy_eV": 2.42}, "undoped_with_rigid_bands": {"fermi_level_above_the_conduction_edge_eV": 0.658, "optical_mass_in_electron_masses": 0.362, "unscreened_plasma_energy_eV": 2.4, "states_at_the_fermi_level_per_eV_cm3": 3.9e+21}}, "band_at_the_fermi_surface": {"slope_over_the_undoped_band's": 1.0, "at_each_pair_of_k_points": [1.0, 1.0], "with_only_the_seven_nearest_put_down_to_the_array": 1.0, "with_the_array's_own_slowing": 1.0, "weight_kept_percent": 99, "on_the_dopant_percent": 8.2, "mostly_in_its_shell": "d", "on_the_replaced_atom_when_undoped_percent": 2.2}}, "r²SCAN, a meta-GGA": {"k_mesh": "6×6×6, shifted off Γ", "spin": "It was run without spin.", "outcome": "Each dopant gives 1 free electron to the host's conduction band, or 1.5×10²¹ cm⁻³.", "undoped_gap_eV": 1.72, "gap_change_eV": -0.02, "conduction_edge": {"shift_eV": -0.084, "weight_kept_percent": 99, "on_the_dopant_percent": 8.1}, "valence_edge": {"shift_eV": -0.064, "weight_kept_percent": 99, "on_the_dopant_percent": 1.5}, "free_electrons": {"with_the_dopant": {"fermi_level_above_the_conduction_edge_eV": 0.635, "fermi_level_above_the_valence_edge_eV": 2.335, "optical_mass_in_electron_masses": 0.374, "unscreened_plasma_energy_eV": 2.36}, "undoped_in_a_uniform_background": {"gap_change_eV": -0.013, "fermi_level_above_the_conduction_edge_eV": 0.644, "optical_mass_in_electron_masses": 0.37, "unscreened_plasma_energy_eV": 2.37}, "undoped_with_rigid_bands": {"fermi_level_above_the_conduction_edge_eV": 0.643, "optical_mass_in_electron_masses": 0.371, "unscreened_plasma_energy_eV": 2.37, "states_at_the_fermi_level_per_eV_cm3": 4e+21}, "rigid_bands'_change_with_spin_orbit_coupling": {"fermi_level's_depth_eV": 0.0, "optical_mass_percent": 0}}, "band_at_the_fermi_surface": {"slope_over_the_undoped_band's": 0.99, "at_each_pair_of_k_points": [0.99, 0.99], "with_only_the_seven_nearest_put_down_to_the_array": 0.99, "with_the_array's_own_slowing": 0.99, "weight_kept_percent": 99, "on_the_dopant_percent": 8.2, "mostly_in_its_shell": "d", "on_the_replaced_atom_when_undoped_percent": 2.3}}, "TASK, a meta-GGA made for band gaps": {"k_mesh": "6×6×6, shifted off Γ", "spin": "It was run without spin.", "outcome": "Each dopant gives 1 free electron to the host's conduction band, or 1.5×10²¹ cm⁻³.", "undoped_gap_eV": 1.99, "gap_change_eV": -0.05, "conduction_edge": {"shift_eV": -0.115, "weight_kept_percent": 99, "on_the_dopant_percent": 8.1}, "valence_edge": {"shift_eV": -0.065, "weight_kept_percent": 99, "on_the_dopant_percent": 1.5}, "free_electrons": {"with_the_dopant": {"fermi_level_above_the_conduction_edge_eV": 0.681, "fermi_level_above_the_valence_edge_eV": 2.62, "optical_mass_in_electron_masses": 0.349, "unscreened_plasma_energy_eV": 2.44}, "undoped_in_a_uniform_background": {"gap_change_eV": -0.045, "fermi_level_above_the_conduction_edge_eV": 0.691, "optical_mass_in_electron_masses": 0.346, "unscreened_plasma_energy_eV": 2.46}, "undoped_with_rigid_bands": {"fermi_level_above_the_conduction_edge_eV": 0.688, "optical_mass_in_electron_masses": 0.347, "unscreened_plasma_energy_eV": 2.45, "states_at_the_fermi_level_per_eV_cm3": 3.7e+21}}, "band_at_the_fermi_surface": {"slope_over_the_undoped_band's": 1.0, "at_each_pair_of_k_points": [1.0, 1.0], "with_only_the_seven_nearest_put_down_to_the_array": 1.0, "with_the_array's_own_slowing": 1.0, "weight_kept_percent": 99, "on_the_dopant_percent": 8.2, "mostly_in_its_shell": "d", "on_the_replaced_atom_when_undoped_percent": 2.3}, "dopant's_own_levels": [{"shell": "s", "lies": "in the conduction band", "mean_eV": 5.11, "range_eV": [4.79, 5.4], "filled_percent": 0, "on_the_dopant_percent": 32}], "energies_looked_at_eV": [-1.1, 5.4]}, "LAK, a meta-GGA made for gaps and bonding": {"k_mesh": "6×6×6, shifted off Γ", "spin": "It was run without spin.", "outcome": "Each dopant gives 1 free electron to the host's conduction band, or 1.5×10²¹ cm⁻³.", "undoped_gap_eV": 2.134, "gap_change_eV": -0.067, "conduction_edge": {"shift_eV": -0.127, "weight_kept_percent": 99, "on_the_dopant_percent": 8.3}, "valence_edge": {"shift_eV": -0.061, "weight_kept_percent": 99, "on_the_dopant_percent": 1.6}, "free_electrons": {"with_the_dopant": {"fermi_level_above_the_conduction_edge_eV": 0.623, "fermi_level_above_the_valence_edge_eV": 2.69, "optical_mass_in_electron_masses": 0.379, "unscreened_plasma_energy_eV": 2.34}, "undoped_in_a_uniform_background": {"gap_change_eV": -0.051, "fermi_level_above_the_conduction_edge_eV": 0.631, "optical_mass_in_electron_masses": 0.376, "unscreened_plasma_energy_eV": 2.35}, "undoped_with_rigid_bands": {"fermi_level_above_the_conduction_edge_eV": 0.627, "optical_mass_in_electron_masses": 0.379, "unscreened_plasma_energy_eV": 2.35, "states_at_the_fermi_level_per_eV_cm3": 4e+21}}, "band_at_the_fermi_surface": {"slope_over_the_undoped_band's": 1.0, "at_each_pair_of_k_points": [1.0, 1.0], "with_only_the_seven_nearest_put_down_to_the_array": 1.0, "with_the_array's_own_slowing": 1.0, "weight_kept_percent": 99, "on_the_dopant_percent": 8.5, "mostly_in_its_shell": "d", "on_the_replaced_atom_when_undoped_percent": 2.3}}, "agreement": "The methods agree on the number of free carriers. At the undoped lattice the gap narrows in HSE06, r²SCAN, TASK and LAK. Against the rigid bands', the optical mass changes by no more than 8% in HSE06, r²SCAN, TASK and LAK."}, "run_times": ["PBEsol relaxation of a doped cell in VASP, 6 runs (64 atoms): 116 to 277 s each on 8 vCPUs (AMD EPYC, Intel Xeon).", "r²SCAN relaxation of a doped cell in VASP (64 atoms): 642 s on 16 vCPUs (AMD EPYC).", "r²SCAN relaxation of a doped cell in VASP (64 atoms): 916 s on 32 vCPUs (AMD EPYC).", "r²SCAN bands of the doped cell in VASP (64 atoms): 389 s on 16 vCPUs (AMD EPYC).", "r²SCAN stress of the doped cell in VASP (64 atoms): 711 s on 8 vCPUs (Intel Xeon).", "r²SCAN stress of the undoped cell in VASP (64 atoms): 583 s on 8 vCPUs (AMD EPYC).", "r²SCAN bands of the undoped cell in VASP (64 atoms): 309 s on 32 vCPUs (AMD EPYC).", "r²SCAN bands of the undoped cell with carriers in a uniform background in VASP (64 atoms): 881 s on 16 vCPUs (Intel Xeon).", "TASK bands of the doped cell in VASP (64 atoms): 467 s on 16 vCPUs (AMD EPYC).", "TASK bands of the undoped cell in VASP (64 atoms): 179 s on 32 vCPUs (AMD EPYC).", "TASK bands of the undoped cell with carriers in a uniform background in VASP (64 atoms): 298 s on 16 vCPUs (AMD EPYC).", "LAK bands of the doped cell in VASP (64 atoms): 360 s on 16 vCPUs (Intel Xeon).", "LAK bands of the undoped cell in VASP (64 atoms): 204 s on 32 vCPUs (AMD EPYC).", "LAK bands of the undoped cell with carriers in a uniform background in VASP (64 atoms): 500 s on 16 vCPUs (AMD EPYC).", "HSE06 bands of the doped cell in VASP (64 atoms): 663 s on 32 vCPUs (AMD EPYC).", "HSE06 bands of the undoped cell in VASP (64 atoms): 603 s on 32 vCPUs (AMD EPYC).", "HSE06 bands of the undoped cell with carriers in a uniform background in VASP (64 atoms): 617 s on 32 vCPUs (AMD EPYC)."]}